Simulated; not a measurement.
{"formula": "Sr2TiPd3As4", "space_group": "P-4m2", "property": "relaxed structure and formation energy", "method": {"name": "r²SCAN", "program": "dft", "known_error": "On compounds other than oxides and halides in our tests, it missed measured formation enthalpies by 0.06 eV per atom and volumes by 1.6% on average. Its competing phases and elements may have used any of our builds. Put on one zero, their energies agreed within 0.13 meV per atom in nine of ten, but about one magnetic run in fifty ended in another state."}, "notes": ["A learned potential took the relaxation's first steps, and DFT finished it. No distortion of lower symmetry was looked for, except any that an order of spins or orbitals brings, so the crystal may be unstable against one.", "The hull is built from a list of measured and predicted phases of these elements, in the same method. Most of those were relaxed by a learned potential and then loosely by DFT, which in a few left the potential's cell as it was.", "In our tests the cohesive energies of 22 transition metals missed by 0.4 eV per atom on average, and a compound carries its elements' errors in proportion.", "The states at the Fermi level are averaged over about 0.1 eV.", "A label such as Pd1 counts that element's sites, in the structure's order.", "Our list of phases has no other structure of this formula, so none was compared."], "caution": "Some of these results are doubtful; see the notes after them.", "structure": {"cell": {"a": 4.37, "c": 10.604}, "sites": [["Sr", "2g", 0, 0.5, 0.2653], ["Ti", "1a", 0, 0, 0], ["Pd", "1b", 0.5, 0.5, 0], ["Pd", "2g", 0, 0.5, 0.6223], ["As", "1c", 0.5, 0.5, 0.5], ["As", "1d", 0, 0, 0.5], ["As", "2g", 0, 0.5, 0.8681]], "relaxed_in": "r²SCAN", "before_relaxation": {"source": "a calculated one from the Alexandria database", "space_group": "P-4m2", "cell": {"a": 4.349, "c": 10.886}, "sites": [["Sr", "2g", 0, 0.5, 0.2613], ["Ti", "1a", 0, 0, 0], ["Pd", "1b", 0.5, 0.5, 0], ["Pd", "2g", 0, 0.5, 0.6294], ["As", "1c", 0.5, 0.5, 0.5], ["As", "1d", 0, 0, 0.5], ["As", "2g", 0, 0.5, 0.8679]]}}, "values": {"formation_energy_eV_per_atom": -0.916, "energy_above_hull_meV_per_atom": 57, "cohesive_energy_eV_per_atom": 4.12, "band_gap_eV": 0.0, "states_at_fermi_level_per_eV_per_atom": 0.35, "unenhanced_sommerfeld_coefficient_mJ_per_K2_per_mol_of_atoms": 0.83, "density_g_per_cm3": 6.91, "volume_Å3_per_atom": 20.25, "magnetic_order": "antiferromagnetic", "kind_of_order_is_decided_in_this_method": false, "net_moment_μB_per_formula_unit": 0.0, "dimensions_of_bonding": 3, "is_polar": false, "nearest_neighbours_Å": {"Pd–As": 2.54, "Ti–As": 2.59, "Sr–As": 3.31}, "neighbours": {"Sr": "8 As (4 at 3.31 and 4 at 3.40 Å) and 4 Pd at 3.31 Å", "Ti": "4 As at 2.59 Å and 4 Pd at 3.09 Å [TiAs₄ tetrahedron, angles 107 to 115°]", "Pd1": "4 As at 2.59 Å and 4 Ti at 3.09 Å [PdAs₄ tetrahedron, angles 107 to 115°]", "Pd2": "5 As (4 at 2.54 and 1 at 2.61 Å) [distorted PdAs₅ square pyramid]", "As1 and As2": "4 Pd at 2.54 Å and 4 Sr at 3.31 Å", "As3": "2 Ti at 2.59 Å, 3 Pd (2 at 2.59 and 1 at 2.61 Å) and 4 Sr at 3.40 Å"}, "shortest_distances_of_other_pairs_Å": {"Sr–Ti": 3.56}, "lowest_mixture_of_other_formulas": [{"formula": "Sr2Pd3As3", "space_group": "Immm", "share_of_atoms": 0.8, "formation_energy_eV_per_atom": -0.951, "structure_is_by_analogy": true}, {"formula": "TiAs", "space_group": "P6_3/mmc", "share_of_atoms": 0.2, "formation_energy_eV_per_atom": -1.06, "structure_is_from": "the Materials Project"}], "energy_above_that_mixture_meV_per_atom": 57}, "notes_on_the_results": {"notes": ["Through its 8 As, Sr shares faces with 4 Sr and 5 Pd, edges with 4 Sr, 2 Ti and 2 Pd, and corners with 4 Sr, 4 Ti and 8 Pd. Through its 4 As, Ti shares edges with 4 Sr and 4 Pd, and corners with 8 Sr, 4 Ti (Ti–As–Ti 115°) and 4 Pd. Through its 4 As, Pd1 shares edges with 4 Sr and 4 Ti, and corners with 8 Sr and 8 Pd (Pd–As–Pd 115 to 123°). Through its 5 As, Pd2 shares faces with 5 Sr, edges with 4 Pd, and corners with 4 Sr, 2 Ti and 6 Pd (Pd–As–Pd 119 to 123°).", "The formation energy is relative to fcc Sr (ferromagnetic in r²SCAN, unlike the real metal; the moments lower that metal by about 8 meV per Sr atom), ω-Ti (lower in r²SCAN than its usual form), fcc Pd (ferromagnetic in r²SCAN, unlike the real metal; the moments lower that metal by about 10 meV per Pd atom) and black As (not its usual form).", "The magnetic order is undecided, since the lowest states are too close to rank with confidence. DFT often gives a metal weak moments that the real one lacks, so this one's may not be real."]}, "run_times": {"relaxation_and_ground_state": ["The learned potential PET-MAD, first guess at the structure, which DFT may not use (10 atoms): 11 s on 4 vCPUs (Intel Xeon).", "r²SCAN single point, 3 runs (10 atoms): from 14 s (256 k-points, light settings) to 32 s (256 k-points, spin-polarised, light settings) on 4 vCPUs (AMD EPYC), summing to 64 s.", "r²SCAN single point, 8 runs (spin-polarised): from 19 s (10 atoms, 512 k-points) to 43 s (20 atoms, 256 k-points) on 16 vCPUs (AMD EPYC), summing to 4.1 min.", "r²SCAN relaxation, 2 runs (10 atoms, spin-polarised, 5 steps): 20 s (196 k-points) and 33 s (432 k-points) on 16 vCPUs (AMD EPYC).", "r²SCAN single point with band energies (20 atoms, 256 k-points, bands at 75 k-points, spin-polarised): 75 s on 16 vCPUs (AMD EPYC).", "Together these used 1.8 vCPU-hours."]}}